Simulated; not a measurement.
{"material": "amorphous Si₆₃Al₂₇B₁₀ oxide", "nominal_atomic_percent": {"Al": 9.59, "B": 3.55, "O": 64.48, "Si": 22.38}, "how_its_cells_were_made": "The learned potential PET-MAD-S 1.6 cooled 6 melts of about 100 atoms (starting temperature 4400 to 4500 K) at 120 K/ps, with its pressure corrected to DFT's, to 45% of their starting temperature, and then to 300 K in a few ps. VASP, in r²SCAN+rVV10 without spin, then relaxed each glass's atoms and volume at 0 K. Springs kept the hot anions from pairing. So fast a quench leaves more disorder than a real glass has, and the composition may really crystallise or unmix.", "cell": "Number 6 of 6. One cell's values scatter about the glass's.", "atoms_in_the_cell": {"Al": 9, "B": 3, "O": 64, "Si": 23}, "structure": {"method": "A learned potential's quench, last relaxed in r²SCAN+rVV10 by our DFT code.", "cubic_cell_side_angstrom": 11.434, "positions_angstrom": {"Al": [[8.71, 7.27, 7.16], [9.65, 1.29, 2.87], [7.83, 3.46, 1.4], [11.19, 8.77, 10.83], [10.44, 0.23, 9.52], [5.87, 6.49, 5.77], [3.84, 8.93, 7.56], [2.45, 0.74, 1.87], [0.09, 11.06, 0.94]], "B": [[1.62, 1.21, 10.49], [7.04, 6.93, 10.31], [8.94, 5.63, 9.23]], "O": [[5.15, 10.86, 10.78], [5.62, 0.81, 8.58], [2.75, 10.09, 6.95], [4.83, 8.9, 0.97], [2.25, 4.33, 6.17], [7.49, 2.65, 8.56], [6.71, 2.21, 1.74], [0.88, 9.32, 0.81], [4.49, 5.52, 5.56], [4.1, 2.94, 5.02], [8.16, 3.31, 11.16], [4.39, 6.36, 0.47], [1.91, 8.54, 3.28], [11.12, 4.89, 6.38], [1.74, 0.19, 5.06], [7.02, 6.73, 7.15], [8.58, 7.27, 2.59], [7.86, 5.89, 10.05], [9.88, 10.58, 8.27], [11.37, 9.77, 4.5], [2.32, 1.29, 7.32], [10.19, 0.51, 1.46], [3.13, 7.85, 8.65], [10.27, 5.51, 1.45], [9.55, 7.03, 5.72], [2.66, 2.28, 2.5], [2.54, 2.07, 9.96], [10.25, 5.16, 3.99], [2.8, 4.71, 3.63], [0.51, 7.03, 5.01], [8.12, 0.72, 3.39], [2.39, 5.89, 10.25], [0.73, 7.93, 9.73], [0.96, 3.43, 8.2], [9.39, 4.35, 9.11], [3.72, 11.16, 1.52], [7.85, 8.97, 7.46], [5.36, 9.64, 8.33], [10.01, 7.87, 0.29], [0.56, 3.82, 2.51], [10.79, 0.98, 4.18], [2.64, 4.43, 1.0], [5.14, 8.02, 6.65], [6.35, 7.68, 9.39], [7.06, 6.26, 4.56], [7.47, 10.56, 9.47], [7.43, 4.95, 2.19], [6.18, 2.15, 6.31], [9.49, 6.68, 8.55], [6.32, 11.01, 1.78], [5.9, 7.12, 2.53], [6.82, 7.26, 0.17], [1.33, 6.08, 7.94], [11.2, 7.77, 2.58], [10.85, 10.5, 10.75], [9.45, 3.11, 2.39], [4.26, 0.43, 5.85], [1.46, 0.72, 0.29], [0.71, 0.94, 9.4], [7.75, 0.28, 7.16], [9.64, 1.71, 9.65], [1.1, 11.24, 2.58], [5.59, 1.12, 3.82], [1.91, 6.91, 1.14]], "Si": [[10.49, 4.37, 2.59], [0.48, 11.31, 4.11], [3.45, 4.41, 5.09], [6.34, 8.17, 7.85], [5.04, 10.51, 0.94], [2.19, 3.8, 2.43], [1.88, 6.99, 9.15], [10.67, 5.99, 5.3], [2.76, 0.1, 6.29], [5.07, 1.69, 5.21], [0.49, 8.32, 4.09], [8.31, 10.5, 8.06], [1.31, 8.17, 1.83], [5.87, 10.86, 9.37], [1.07, 4.71, 7.18], [6.72, 0.91, 2.67], [9.85, 7.07, 1.65], [7.25, 6.32, 2.98], [5.47, 7.44, 1.03], [6.79, 1.53, 7.66], [2.88, 5.86, 0.33], [8.66, 2.99, 9.69], [1.69, 2.06, 8.53]]}}, "density": {"method": "The volume that VASP's r²SCAN+rVV10 gave after the learned potential's quench.", "known_error": "It was 4% from the measured density (root mean square) in 45 oxide glasses and dense films.", "g_per_cm3": 2.16}, "thermal_conductivity": {"method": "Calculated by the harmonic theory of Allen and Feldman, in r²SCAN+rVV10 without spin, by our plane-wave PAW DFT code. That relaxed the cell's atoms again at its volume, to 0.003 eV/Å, and found its force constants by perturbation theory, at 500 eV and Γ. They were interpolated to 4×4×4 wavevectors, with the long-ranged forces of the Born charges. A mode's diffusivity sums its couplings to the others by the heat flux, and we gave that sum's delta function a Gaussian's standard deviation of 1.5 meV, which is four spacings of the lower half of the modes. The modes have Bose–Einstein statistics, and the structure is frozen at every temperature. Anharmonicity, the long free paths of sound waves, any electrons' heat and a film's interfaces are left out.", "known_error": "It usually reads low, and it failed its check on films. For about 55 bulk oxide glasses at room temperature, it gave a median 0.8 of the measured value, and 0.65 to 1.1 for eight in ten. About a quarter of those were measured as diffusivities, which we multiplied by our own heat capacities. For 19 oxide and nitride films the median was 0.8 too, but that range was 0.5 to 1.6, and it predicted the changes between one laboratory's films no better than assuming none. In–Zn and In–Ga–Zn oxides read 0.45 to 0.75, and no oxide of Hf or Zr could be checked. Other temperatures are nearly unchecked, and the cold values can be much lower still, as Si₃N₄'s was at 100 K.", "at_300_k_w_per_m_k": 0.884, "along_x_y_and_z_at_300_k_w_per_m_k": [0.813, 0.904, 0.936], "by_temperature_w_per_m_k": {"100 K": 0.446, "150 K": 0.615, "200 K": 0.734, "250 K": 0.82, "300 K": 0.884, "400 K": 0.972, "500 K": 1.03, "600 K": 1.06}}, "dielectric_response": {"method": "Perturbation theory in r²SCAN+rVV10 by our DFT code, on a shifted 2×2×2 mesh, with the ions' part from the harmonic modes at Γ. One soft mode can dominate that part in a cell.", "known_error": "These weren't themselves checked against measurements. In 356 oxide cells both constants were a median 2% above those of a method in VASP, whose static constant erred by about 25% against measured oxides. That one was 1.6 to 1.8 times too high for five of nine films with much La or Zr, and only 0.4 to 0.6 of the four highest measured constants, those of Nb₂O₅, SrTa₂O₆, LaLuO₃ and a bismuth borate.", "electronic_dielectric_constant": 2.15, "static_dielectric_constant": 3.94, "mean_born_charges_e": {"Al": 2.63, "B": 2.08, "O": -1.61, "Si": 3.17}}, "run_times": ["r²SCAN+rVV10 relaxation, perturbation theory with a field and Allen–Feldman sums in our DFT code (99 atoms): 393 s on 16 vCPUs (AMD EPYC)."]}